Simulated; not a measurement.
{"formula": "In2S3", "space_group": "Cmc2_1", "property": "electronic permittivity and Born charges", "method": {"name": "HSE06 perturbation theory, with the ions held, on the structure from r²SCAN+rVV10", "program": "dft", "known_error": "In our tests of HSE06 on 19 crystals without moments, the electronic permittivity was typically 2% from the measured one, and at worst 35% too low."}, "notes": ["Those differ slightly, which adds to the error of any difference between the runs, and can by itself fail a check.", "The indices and the reflectance, at normal incidence, hold well below the gap and above the vibrations, and the polarisability is by Clausius and Mossotti's relation. A single permittivity is a mean over directions, and the single index and the reflectance follow from the mean electronic permittivity. The principal indices are listed lowest first, and the birefringence is their spread.", "Tensors have x along a and y in the plane of a and b, and a Born tensor is that of the atom at its site's listed position, with a row for each direction of the field. An element's sites are numbered in the structure's order.", "The structure's stability wasn't tested in HSE06.", "The remaining notes are on the crystal's structure and ground state.", "The gap in r²SCAN+rVV10 is typically 20 to 30% too narrow, by our tests."], "caution": "Some of these results are doubtful; see the notes after them.", "structure": {"cell": {"a": 3.947, "b": 18.92, "c": 6.377}, "sites": [["In", "4a", 0, 0.1125, 0], ["In", "4a", 0, 0.3326, 0.0503], ["S", "4a", 0, 0.1019, 0.3769], ["S", "4a", 0, 0.2262, 0.7887], ["S", "4a", 0, 0.4382, 0.3229]], "relaxed_in": "r²SCAN+rVV10", "starting_structure": "a calculated one from the Alexandria database"}, "values": {"electronic_permittivity": 5.97, "refractive_index": 2.44, "principal_refractive_indices": [2.266, 2.499, 2.558], "birefringence": 0.292, "reflectance_below_the_gap": 0.176, "electronic_polarisability_Å3_per_formula_unit": 17.7, "electronic_permittivity_tensor": [[6.24, 0, 0], [0, 5.14, 0], [0, 0, 6.54]], "born_charges_e": [{"site": "In1", "mean": 2.78, "tensor": [[3.0, 0, 0], [0, 2.02, -0.07], [0, -0.29, 3.32]]}, {"site": "In2", "mean": 3.54, "tensor": [[4.06, 0, 0], [0, 2.73, 0.44], [0, 0.18, 3.83]]}, {"site": "S1", "mean": -2.07, "tensor": [[-2.22, 0, 0], [0, -1.24, -0.39], [0, -0.38, -2.75]]}, {"site": "S2", "mean": -2.31, "tensor": [[-2.2, 0, 0], [0, -2.25, -0.32], [0, -0.42, -2.48]]}, {"site": "S3", "mean": -1.94, "tensor": [[-2.64, 0, 0], [0, -1.27, -0.12], [0, -0.28, -1.92]]}]}, "measured": ["Measured on In2S3 (β, I41/amd): electronic permittivity 6.5 (300 K, n-type).", "Measured on In2S3 (I41/amd): electronic permittivity 6.5.", "Measured on In2S3 (γ, P-3m1): refractive index 2.84 (300 K, Sb-doped).", "Measured on In2S3 (γ, P-3m1): refractive index 3.06 (300 K, As-doped)."], "ground_state": {"method": "r²SCAN+rVV10", "program": "dft", "energy_above_hull_meV_per_atom": 20, "magnetic_order": "none"}, "notes_on_the_results": {"notes": ["The field's k-mesh was a little too coarse. So HSE06's response is corrected by two thirds of the change that r²SCAN shows from that mesh to a converged one, since HSE06's electronic permittivity changed by about that share in our tests. Uncorrected, the mean electronic permittivity is 5.79.", "Light that passes straight through the layers has indices of 2.499 and 2.558, which differ by 0.059.", "The remaining notes are on the crystal's structure and ground state.", "The crystal lies 20 meV per atom above another structure of this formula, a measured one (COD 4000813) in space group I4_1/amd."]}, "run_times": {"this_property": ["HSE06 single point (10 atoms, 20 k-points): 18 s on 16 vCPUs (AMD EPYC).", "HSE06 DFPT permittivity and Born charges with their ground state (10 atoms, 20 k-points): 10 min on 16 vCPUs (AMD EPYC).", "r²SCAN DFPT permittivity and Born charges with their ground state (10 atoms, 20 k-points): 1.8 min on 4 vCPUs (AMD EPYC).", "r²SCAN DFPT permittivity and Born charges with their ground state (10 atoms, 60 k-points, further k-points of its own for the field's response): 35 s on 16 vCPUs (AMD EPYC).", "Together these used 3.1 vCPU-hours."]}}